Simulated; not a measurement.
{"formula": "SrCa2Au6", "space_group": "Immm", "property": "Bader charges", "method": {"name": "r²SCAN, with Bader's analysis of the density", "program": "our DFT code", "known_error": "In our tests on over 100 crystals, our DFT code's and VASP's mean charges of an element differed by 0.01 e in the median, and by about 0.3 e at most, in perchlorates, where our DFT code's match a calculation with all the electrons."}, "notes": ["Sites are numbered by element in the order of the structure's list, and are given only where an element's atoms differ by 0.05 e or more.", "A Bader charge is not an oxidation state: in a salt it's usually smaller, and in an alloy it also counts how the atoms share the space.", "Our own script averages the atoms' charges, and gives any maximum of the density on a bond between two like atoms of a non-metal or metalloid to those atoms.", "Electrons between the atoms, as in an electride, count as an atom's unless the density has a maximum there.", "The values leave out spin–orbit coupling."], "structure": {"cell": {"a": 3.809, "b": 7.771, "c": 14.403}, "sites": [["Sr", "2a", 0, 0, 0], ["Ca", "4j", 0.5, 0, 0.3599], ["Au", "4h", 0, 0.1784, 0.5], ["Au", "8l", 0, 0.3102, 0.3215]], "relaxed_in": "r²SCAN", "starting_structure": "a calculated one from the Alexandria database"}, "values": {"mean_charges_e": {"Sr": 1.46, "Ca": 1.44, "Au": -0.72}, "charges_of_unlike_sites_e": {"Au1": -0.86, "Au2": -0.65}, "mean_basin_volumes_Å3": {"Sr": 18.8, "Ca": 13.2, "Au": 28.0}}, "ground_state": {"method": "r²SCAN", "program": "our DFT code", "energy_above_hull_meV_per_atom": 68, "magnetic_order": "none"}, "run_times": {"this_property": ["Our DFT code, r²SCAN single point with Bader charges (9 atoms, 540 k-points): 41 s on 4 vCPUs (AMD EPYC)."]}}